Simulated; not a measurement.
{"formula": "BaLaAuSeS2", "space_group": "Cmcm", "property": "electric field gradients and quadrupole couplings", "method": {"name": "r²SCAN+rVV10", "program": "dft", "known_error": "These runs use's own PAW data, which differ from the ground state's."}, "notes": ["The gradients are for atoms at rest. Vzz is the tensor's principal value of largest size. A coupling is the size of eQVzz/h, for the isotope's tabulated quadrupole moment Q (Stone, IAEA, INDC(NDS)-0833, 2021).", "Spin–orbit coupling is left out, which can move the gradients at and beside Au. In our tests it moved some heavy elements' by next to nothing, and Bi's in Bi₂Se₃ by over half.", "The remaining notes are on the crystal's structure and ground state.", "The gap in r²SCAN+rVV10 is typically 20 to 30% too narrow, by our tests."], "caution": "Some of these results are doubtful; see the notes after them.", "structure": {"cell": {"a": 4.231, "b": 13.939, "c": 10.941}, "sites": [["Ba", "4c", 0, 0.2414, 0.25], ["La", "4a", 0, 0, 0], ["Au", "4c", 0, 0.5334, 0.25], ["Se", "4c", 0, 0.9139, 0.25], ["S", "8f", 0, 0.3636, 0.5637]], "relaxed_in": "r²SCAN+rVV10", "starting_structure": "a calculated one from the Open Quantum Materials Database"}, "values": {"sites": {"Ba": {"Vzz_1e21_V_per_m2": 3.03, "asymmetry": 0.94, "isotope": "137Ba", "quadrupole_coupling_size_MHz": 17.3, "highest_NQR_line_MHz": 9.83}, "La": {"Vzz_1e21_V_per_m2": 3.99, "asymmetry": 0.6, "isotope": "139La", "quadrupole_coupling_size_MHz": 19.9, "highest_NQR_line_MHz": 4.09}, "Au": {"Vzz_1e21_V_per_m2": -13.0, "asymmetry": 0.91, "Vzz_axis": "along c", "isotope": "197Au", "quadrupole_coupling_size_MHz": 172, "highest_NQR_line_MHz": 97.2}, "Se": {"Vzz_1e21_V_per_m2": -16.1, "asymmetry": 0.56}, "S": {"Vzz_1e21_V_per_m2": 10.0, "asymmetry": 0.03, "isotope": "33S", "quadrupole_coupling_size_MHz": 16.8, "highest_NQR_line_MHz": 8.39}}}, "ground_state": {"method": "r²SCAN+rVV10", "program": "dft", "energy_above_hull_meV_per_atom": 44, "magnetic_order": "none"}, "notes_on_the_results": {"notes": ["By Löwdin's projections in the DFT code, Au's d orbitals hold 9.69 electrons, and dxy + dx²−y² − (dxz + dyz)/2 − dz² is +0.03, with z along the axis of Vzz. These counts move charge from anions to cations, so they compare only between sites with like neighbours, and to about 0.03 electron. A positive imbalance makes Vzz more positive, but uneven p orbitals, which aren't counted, often outweigh it.", "The gradient at Au is less sure than the known error says. Those of linear gold(I) were 11 to 38% too small, and those of square-planar gold(III) up to 1.9 mm/s off, most of all where the measured one is near zero.", "Where the asymmetry is near 1, Vzz's sign and axis say little."]}, "run_times": {"this_property": ["r²SCAN+rVV10 single point with electric field gradients (12 atoms, 144 k-points): 48 s on 4 vCPUs (Intel Xeon).", "r²SCAN+rVV10 single point (12 atoms, 144 k-points): 36 s on 4 vCPUs (AMD EPYC).", "Together these used 5.6 vCPU-minutes."]}}